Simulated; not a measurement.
{"formula": "Cu3VTe2S2", "space_group": "Cmm2", "property": "piezoelectric response", "method": {"name": "r²SCAN, from the Berry phases and stresses of strained cells, the Born charges and the vibrations at Γ, at 0 K", "program": "dft", "known_error": "In our tests of r²SCAN on three crystals like wurtzite, d₃₃ was 2 to 20% from the measured one, and a soft crystal's coefficients, or those whose electrons' and atoms' parts largely cancel, can be much further off."}, "notes": ["The coefficients are the independent ones of one domain, in Voigt's notation, with x along a and y in the plane of a and b. e is for a held strain, and d for a free crystal. Both change sign in the inverted crystal.", "The values leave out spin–orbit coupling.", "The remaining notes are on the crystal's structure and ground state.", "r²SCAN puts Cu's and Ag's filled d levels too high, so such a compound's gap is typically 0.6 to 1.1 eV too narrow, and can close."], "structure": {"cell": {"a": 7.799, "b": 8.202, "c": 5.62}, "sites": [["Cu", "2a", 0, 0, 0], ["Cu", "4c", 0.25, 0.25, 0.4624], ["V", "2a", 0, 0, 0.4808], ["Te", "4d", 0.2679, 0, 0.7401], ["S", "4e", 0, 0.2193, 0.2539]], "relaxed_in": "r²SCAN", "starting_structure": "a calculated one, made by putting other elements into a structure from the Materials Project or the Crystallography Open Database and relaxing it with the learned potential PET-OMat"}, "values": {"largest_longitudinal_e_C_per_m2": 0.21, "largest_longitudinal_d_pC_per_N": 4.4, "largest_shear_d_pC_per_N": 9.2, "size_of_hydrostatic_d_pC_per_N": 1.9, "largest_longitudinal_g_mV_m_per_N": 55.7, "largest_thickness_coupling_k2_percent": 0.8, "largest_shear_thickness_coupling_k2_percent": 2.1, "largest_clamped_film_e31f_C_per_m2": 0.2, "largest_harvesting_figure_GPa": 0.53, "e_C_per_m2": {"e15": 0.13, "e24": -0.19, "e31": -0.05, "e32": -0.17, "e33": 0.01}, "d_pC_per_N": {"d15": 6.9, "d24": -9.2, "d31": -0.1, "d32": -2.7, "d33": 0.9}, "elastic_constants_GPa": {"C11": 98.6, "C12": 23.9, "C13": 23.9, "C22": 69.9, "C23": 19.9, "C33": 73.3, "C44": 20.3, "C55": 19.4, "C66": 27.7}}, "ground_state": {"method": "r²SCAN", "program": "dft", "energy_above_hull_meV_per_atom": 5, "magnetic_order": "none"}, "notes_on_the_results": {"notes": ["The longitudinal e is largest in size along (x, y, z) = (0.00, 0.82, 0.57), at −0.21 C/m². Of that, +0.19 comes from the electrons with the atoms held, and −0.40 from the atoms' shifts.", "A plate's most nearly longitudinal thickness vibration has a coupling k² of up to 0.8%, with the plate's normal along (x, y, z) = (0.00, 0.81, 0.58). Along it, the static permittivity with the cell held is 8.8, and the stiffness against stretching is 66 GPa. A shear thickness vibration's k² is up to 2.1%, with the normal along b. Its motion is along (x, y, z) = (0.00, 0.00, 1.00), with an e of 0.19 C/m² in size and a stiffness at zero field of 20.3 GPa. The static permittivity along that normal is 9.0.", "In a film that its substrate holds in the plane, the transverse coefficient e₃₁,f, which is the charge on its faces for a stretch in the plane, is up to 0.20 C/m² in size, with the film's normal along (x, y, z) = (0.00, 0.88, 0.48). With that normal, e₃₁,f is +0.20 C/m² for a stretch along (x, y, z) = (0.00, −0.48, 0.88), against +0.05 for one across that. Of the +0.20, −0.17 comes from the electrons with the atoms held, and +0.37 from the atoms' shifts. The harvesting figure e₃₁,f²/ε is up to 0.53 GPa, with the normal along (x, y, z) = (0.00, 0.87, 0.48), where the film's relative permittivity is 8.9.", "In size, the largest longitudinal d is 4.4 pC/N, along (x, y, z) = (0.00, 0.83, 0.56). The largest voltage coefficient g of a plate with electrodes on its faces, which is d over the free crystal's permittivity, both along its normal, is 55.7 mV m/N, along (x, y, z) = (0.00, 0.82, 0.57). The largest shear coefficient of any cut is 9.2 pC/N in size, with the field along b, and the shear in a plane that contains the field. The hydrostatic coefficient, which is the polarisation that an equal pressure on all sides gives, is 1.9 pC/N in size. For a field along the polar axis, in whichever sense gives the larger result, the least of the three principal strain coefficients is −0.9 pC/N."]}, "run_times": {"this_property": ["r²SCAN DFPT Γ-point phonons, permittivity and Born charges with their ground state (8 atoms, 128 k-points, further k-points of its own for the field's response): 38 s on 16 vCPUs (AMD EPYC).", "r²SCAN single point with Berry-phase polarisation, 7 runs (8 atoms, 6×6×6 k-mesh): 31 to 45 s each on 4 vCPUs (Intel Xeon), summing to 4.6 min.", "Together these used 29 vCPU-minutes."]}}